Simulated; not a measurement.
{"formula": "AgAlTeSe", "space_group": "I2_12_12_1", "property": "point defect", "of": {"defect": "Sr on Ag's site"}, "method": {"name": "HSE06 supercell at one k-point, with the atoms held where r²SCAN+rVV10 left them after a search in PBEsol, and corrected for its size", "program": "VASP 6.6.1, with our DFT code for the band gap and the permittivities, and pydefect 0.10.1 for the correction"}, "notes": ["Charges from +1 to −1 were calculated, in a supercell of 48 atoms whose images lie 11.4 Å apart. There, at one mean-value k-point, away from Γ, VASP relaxed eleven defect structures with PBEsol, and then, with r²SCAN+rVV10, the best at each charge that the defect held. A relaxation stops, often at its first step in the second functional, once it is predicted to gain under 4 meV more in the first or 8 meV in the second, and that gain is counted. One that runs out of steps may have up to 50 meV left. The size correction (after Kumagai and Oba) uses a static permittivity of 8.8 to 9.2 by axis.", "Only the nearest neighbours are listed, so longer bonds may be left out.", "A shallow level's depth isn't the hybrid's own, since the model takes its mass and permittivity from the study in r²SCAN.", "The remaining notes are on the crystal's structure and ground state.", "r²SCAN+rVV10 puts Cu's and Ag's filled d levels too high, so such a compound's gap is typically 0.6 to 1.1 eV too narrow, and can close.", "With spin–orbit coupling a gap in r²SCAN+rVV10 is usually too narrow, so it needn't be nearer the real one than the gap without."], "caution": "Some of these results are doubtful; see the notes after them.", "values": {"host_band_gap_eV": 2.07, "stable_charges": [1, 0], "transition_levels": [{"charges": "+1/0", "above_valence_band_eV": 2.04, "below_conduction_band_eV": 0.03, "kind": "shallow donor"}]}, "structure": {"cell": {"a": 6.078, "b": 6.281, "c": 11.382}, "sites": [["Ag", "4c", 0, 0.25, 0.1107], ["Al", "4c", 0, 0.25, 0.6164], ["Te", "4a", 0.7328, 0, 0.25], ["Se", "4b", 0.25, 0.9593, 0]], "relaxed_in": "r²SCAN+rVV10", "starting_structure": "a calculated one, made by putting other elements into a structure from the Materials Project or the Crystallography Open Database and relaxing it with the learned potential PET-OMat"}, "ground_state": {"method": "r²SCAN+rVV10", "program": "our DFT code", "energy_above_hull_meV_per_atom": 27, "magnetic_order": "none"}, "notes_on_the_results": {"notes": ["VASP then ran HSE06 on three of the defect's structures and on the perfect cell, with the atoms held. Those are the states that were stable in r²SCAN or might become so, and the hybrid hasn't tested any other charge. The valence-band top is the perfect cell's highest level, moved by r²SCAN's step from its k-point to the true top, and the gap of 2.1 eV is HSE06's by our DFT code. These values leave out spin–orbit coupling, which narrows the ground state's gap by 0.14 eV.", "As the Fermi level rises through the gap, the defect's charge goes from +1 to 0. (+1/0) is shallow: no deeper state of its electron was found, and a hydrogen-like model with a calculated band mass of 0.18 free-electron masses binds it by roughly 0.03 eV. No negative state was found to be stable in the gap (though the crossing (+1/−1) lies only 0.24 eV inside the conduction band).", "Counting from the valence-band top, the study from r²SCAN+rVV10's energies, in the same gap, has (+1/0) shallow, about 0.03 eV from the conduction-band bottom by a hydrogen-like model.", "At a charge of +1, it has 2 Se at 2.88 Å and 2 Te at 3.22 Å, where Ag had 2 Se at 2.69 Å and 2 Te at 2.76 Å, and lies 0.8 Å off the site.", "In HSE06 some of the charge is in a band at a charge of 0, so that state is left out.", "These further numbers aren't settled. A state at a charge of 0 isn't counted, since some of the charge is in a band. If it is counted, then by HSE06's own states, at +1, 0 and −1, (+1/0) lies 0.39 eV inside the conduction band. The energy of so spread an electron depends on the cell. At its one k-point, the perfect crystal's lowest empty level lies 0.78 eV above the conduction-band bottom, and the electron gains up to 0.10 eV by exchange with itself."], "on_the_method": {"known_error": "Twenty donors' levels were 0.13 eV from measured ones on average, but the eight deeper than 0.1 eV were 0.3 off and the worst 1.2."}}, "run_times": {"this_property": ["Our DFT code, r²SCAN single point, 2 runs (8 atoms): 12 s (48 k-points) and 19 s (180 k-points) on 4 vCPUs (AMD EPYC).", "Our DFT code, r²SCAN single point with band energies, 2 runs (8 atoms, 48 k-points): 9 s (bands at 4 k-points) and 21 s (bands at 76 k-points) on 4 vCPUs (AMD EPYC).", "Our DFT code, HSE06 single point with band energies (8 atoms, 48 k-points, bands at 2 k-points): 57 s on 16 vCPUs (AMD EPYC).", "Our DFT code, r²SCAN single point with band energies (8 atoms, 5×5×5 k-mesh, bands at 4 k-points): 12 s on 4 vCPUs (AMD EPYC).", "Our DFT code, r²SCAN DFPT Γ-point phonons, permittivity and Born charges with their ground state (8 atoms, 72 k-points, 6×6×6 k-mesh for the density and further k-points of its own for the field's response): 56 s on 16 vCPUs (AMD EPYC).", "pydefect, finite-size charge corrections, 12 runs: 2 to 3 s each on 4 vCPUs (Intel Xeon), summing to 29 s.", "Its runs, timed or not, include those on the perfect crystal, and the semilocal search for the defect's structures."]}}